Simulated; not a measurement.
{"formula": "SnP15", "space_group": "P-1", "property": "Mössbauer parameters", "of": {"nucleus": "119Sn"}, "method": {"name": "r²SCAN+rVV10", "program": "dft", "known_error": "In our tests its isomer shifts missed 27 measured ones by 0.12 mm/s on average, and its splittings were typically a quarter off, and too large for tin(II)."}, "notes": ["The parameters are for atoms at rest. Velocities are for the γ ray of 23.87 keV. The splitting has the sign of eQVzz, for the excited level's tabulated quadrupole moment Q of −132 mb (Stone, IAEA, INDC(NDS)-0833, 2021).", "The isomer shift is against CaSnO₃ or SnO₂, from the density at the nucleus by a straight line that is fitted to the measured shifts of 27 sites. How well it ranks similar crystals hasn't been tested.", "Spin–orbit coupling is left out, which can move the gradients at and beside Sn. In our tests it moved some heavy elements' by next to nothing, and Bi's in Bi₂Se₃ by over half."], "caution": "The crystal's structure or ground state is in some doubt; see the notes after the results.", "structure": {"cell": {"a": 6.788, "b": 10.26, "c": 11.355, "alpha": 96.81, "beta": 102.69, "gamma": 114.33}, "sites": [["Sn", "2i", 0.2819, 0.2972, 0.0006], ["P", "2i", 0.0655, 0.4725, 0.7603], ["P", "2i", 0.1536, 0.2921, 0.3634], ["P", "2i", 0.1201, 0.6324, 0.1097], ["P", "2i", 0.0158, 0.7992, 0.8384], ["P", "2i", 0.206, 0.5207, 0.3915], ["P", "2i", 0.1447, 0.8003, 0.5688], ["P", "2i", 0.1518, 0.0135, 0.6399], ["P", "2i", 0.2544, 0.8443, 0.2508], ["P", "2i", 0.2713, 0.7047, 0.8626], ["P", "2i", 0.258, 0.0272, 0.841], ["P", "2i", 0.4119, 0.5775, 0.1361], ["P", "2i", 0.4264, -0.0003, 0.1475], ["P", "2i", 0.5219, 0.6241, 0.3379], ["P", "2i", 0.4254, 0.7886, 0.716], ["P", "2i", 0.5372, 0.8436, 0.3988]], "relaxed_in": "r²SCAN+rVV10", "starting_structure": "a guess, made by putting other elements into another crystal's structure, and relaxing or resizing it with learned potentials"}, "values": {"sites": {"Sn": {"isomer_shift_mm_per_s": 3.43, "quadrupole_splitting_mm_per_s": 0.86, "Vzz_1e21_V_per_m2": -10.0, "asymmetry": 0.46, "Vzz_axis": "at 82° to its shortest bond (to P)"}}}, "ground_state": {"method": "r²SCAN+rVV10", "program": "dft", "energy_above_hull_meV_per_atom": 58, "magnetic_order": "none"}, "notes_on_the_results": {"notes": ["By Löwdin's projections, Sn's valence shell holds 1.84 s and 1.98 p electrons, of which the p orbital along the axis of Vzz holds 0.76 electrons, and the two across it 0.61 each on average. These counts move charge from anions to cations, so they compare only between sites with like neighbours, and to about 0.03 electron. In our tests an imbalance of under 0.2 electron followed the gradient poorly. In a few test crystals an s electron was worth about +3.6 mm/s of shift, and a p electron −0.4.", "The remaining notes are on the crystal's structure and ground state.", "The crystal's relaxation moved far from the starting structure.", "The ground state's Fermi level lies about 0.7 eV above a gap of about 0.4 eV, with 2 electrons between them for every 32 atoms."]}, "run_times": {"this_property": ["r²SCAN+rVV10 single point with electric field gradients, 2 runs (32 atoms): 33 s (90 k-points) and 44 s (160 k-points) on 16 vCPUs (AMD EPYC).", "r²SCAN+rVV10 single point (32 atoms, 140 k-points): 47 s on 16 vCPUs (AMD EPYC).", "Together these used 33 vCPU-minutes."]}}